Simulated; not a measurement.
{"formula": "Y2Al", "space_group": "Pnma", "property": "barrier to an atom's migration", "of": {"atom": "Y", "mechanism": "vacancy", "path": "the easiest"}, "method": {"name": "r²SCAN in a supercell, on paths from nudged elastic bands in the learned potential PET-MAD", "program": "The DFT code, with UPET 0.3.1 and ASE 3.30 for the paths", "known_error": "For vacancies in eight pure metals in our tests, plain r²SCAN missed measured barriers by 0.12 eV on average."}, "notes": ["The barrier is the least energy, above the lowest form of one isolated vacancy, at which the hops that were found join into an endless path. The energy to make the vacancy, its binding to other defects, and zero-point motion are left out.", "The supercell has 48 atoms and repeats every 11.6 Å, with the crystal's lattice held. The vacancy is neutral, since the crystal is a metal.", "The potential's own figures and the size corrections come from structures that the learned potential PET-MAD relaxed and DFT didn't. The potential was trained on r²SCAN.", "Only hops between Y's own sites were tried, though in an alloy a path through another element's may be lower.", "Each energy has its own size correction, for the strain between the defect and its periodic copies, which the potential finds in a cell of 288 atoms.", "An element's sites are numbered in the order in which the structure lists them.", "The search follows a limited number of forms and hops, and can miss a lower path.", "Fixed settings of the search for hops, unless a run says otherwise: BFGS relaxes the defect's forms to 0.015 eV/Å or for 150 steps, whichever comes first. Each hop is first relaxed halfway along, in up to 5 of the roomiest ways past the atoms in between. Only hops that may bear on a barrier, and a few more, get a band, by one of those ways. Another way gets one only if its middle lies below that band's top, so a lower way can be missed. A band starts with 5 to 9 images between its ends, and has springs of 1 eV/Å² and the improved tangent. FIRE moves it to 0.3 eV/Å or for 25 steps, and then, with its top image climbing and looser limits for the others, to 0.04 eV/Å or for 80 steps. A band that passes a resting place is split there. A top image that hasn't settled is then moved on its own, by BFGS. A hop is given up if its ends relax to other places, if over 0.12 eV/Å is left on its top image, or if an atom jumps over 2.2 Å between images. In a larger cell BFGS relaxes each form and saddle to 0.01 eV/Å or for 110 steps, with a saddle kept from moving along its unstable mode, or along its band if none is found. It counts as lost there if its fastest atom's distance to one of its 4 nearest neighbours changes by over 0.3 Å. Any band still running 120 minutes into the search is stopped, and so is any relaxation at 180 minutes.", "Fixed settings of the denser bands in PET-MAD: up to 12 hops that still have no saddle, and may decide the easiest path or the barrier that was asked for, get such bands from two starts, and keep the lower. Those have 7 to 35 images between their ends, whatever number the run has set, and springs of 5 eV/Å². FIRE moves them whole for up to 250 steps, and only then do their top images climb, by BFGS. They are given up 220 minutes into the search, and in this potential the search's other two limits on time are 180 minutes longer than usual.", "Fixed settings of DFT's correction of a hop: it takes up to 10 quasi-Newton steps, which start from the potential's force constants and move no atom over 0.2 Å. They end once the next is predicted to change the energy by under 0.02 eV, or 0.06 after the last that is allowed, and that change is added. A saddle whose first forces reach 0.15 eV/Å (rms) is also tested by a step off it, if any step is left."], "values": {"barrier_eV": 0.49, "path_crosses_the_crystal": "along b", "hops_calculated_in_DFT": [{"between": "Y1 and Y2", "length_Å": 3.42, "saddle_above_the_lowest_form_eV": 0.49}], "energy_above_the_lowest_form_eV": {"Y1": 0.0, "Y2": 0.1}, "neighbours_of_the_moving_atom": {"at_the_limiting_saddle": "3 Al at 2.97 to 3.02 Å and 5 Y at 3.29 to 3.75 Å", "nearest_other_atom_there": "Y at 3.86 Å", "nearest_Al_there_had_they_not_moved": "2.69 to 2.88 Å", "nearest_Al_when_it_is_on_its_lattice_site": "5 at 3.07 to 3.48 Å"}, "size_correction_in_the_barrier_eV": -0.02, "by_the_learned_potential_alone": {"barrier_eV": 0.56, "energies_along_the_limiting_hop_without_size_correction_eV": [0.0, 0.09, 0.27, 0.46, 0.59, 0.41, 0.2], "limiting_hop_bows_by_Å": 0.0}}, "structure": {"cell": {"a": 6.617, "b": 5.105, "c": 9.503}, "sites": [["Y", "4c", 0.0285, 0.25, 0.2068], ["Y", "4c", 0.1867, 0.25, 0.5721], ["Al", "4c", 0.2102, 0.25, 0.8946]], "relaxed_in": "r²SCAN", "starting_structure": "a calculated one from the Materials Project"}, "ground_state": {"method": "r²SCAN", "program": "dft", "energy_above_hull_meV_per_atom": 0, "magnetic_order": "none"}, "notes_on_the_results": {"notes": ["As the potential relaxes it, without DFT, the vacancy is lowest at Y1. It is 0.14 eV higher at Y2.", "On the potential's vacancy and saddle, r²SCAN found forces of 0.08 eV/Å (rms). Relaxing them in r²SCAN moved atoms by up to 0.09 Å. That took 1 step for the vacancy and 1 step for the saddle.", "Of 8 candidate hops, the potential has a finished band for 5. With no correction for the cell's size, it has the limiting hop's top at 0.59 eV. The lowest hops that this calculation left to the potential are one from Y1 to Y2, of 3.48 Å in the ac plane, with its top at 0.92 eV; one from Y1 to Y2, of 3.63 Å along ⟨102⟩, at 0.95 eV; one from Y1 to Y2, of 3.60 Å, at 1.02 eV. Those with no finished band include one from Y2 to Y2, of 3.81 Å, whose roughly relaxed middle lies at 1.50 eV.", "No barrier is given for all three directions, since the lowest path that was found between Y's own sites needs a hop of 3.63 Å, while Al's lie 3.07 Å from them, so that a cycle of jumps through those, which isn't tried, may be lower.", "In the supercell the potential has 0.59 eV for the saddle that limits its own easiest path, and on the same structures, with no atom moved, a second potential, PET-OMat, has 0.47 eV."]}, "run_times": {"this_property": ["The learned potential PET-MAD, relaxations and nudged elastic bands for a vacancy's hops, then single points of the smaller cell in PET-OMat (47 atoms, at least 5 paths, minima and saddles relaxed again with 287 atoms): 93 s on 16 vCPUs (AMD EPYC).", "The learned potential PET-MAD, finite-difference Hessian to precondition DFT's steps, 3 runs (47 atoms): 26 to 32 s each on 4 vCPUs, summing to 89 s.", "r²SCAN single point, 6 runs (47 atoms, 45 k-points): 59 to 89 s each on 16 vCPUs (Intel Xeon), summing to 7.3 min.", "Together these used 2.5 vCPU-hours."]}}